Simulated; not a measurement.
{"formula": "AgCrTiS4", "space_group": "P2/m", "property": "band gap and magnetic moments under pressure", "method": {"name": "r²SCAN, from cells of slightly less and more volume with the shape and atoms relaxed, at 0 K", "program": "dft", "known_error": "In our tests of r²SCAN on nine mostly stiff crystals without moments, the gap's dE/d ln V was on average 1.0 eV from the measured one and its dE/dP 7 meV per GPa, though a soft crystal's error per GPa can be many times that, and those tests say nothing of a magnet's slopes."}, "notes": ["The remaining notes are on the crystal's structure and ground state.", "r²SCAN can choose the wrong magnetic order, or give one to a crystal that really has none."], "caution": "The crystal's structure or ground state is in some doubt; see the notes after the results.", "values": {"gap_slope_with_pressure_meV_per_GPa": -34.6, "gap_slope_with_log_volume_eV": 2.0, "least_direct_gap_slope_with_log_volume_eV": 2.05, "log_moment_slope_with_log_volume": 0.2, "hydrostatic_bulk_modulus_GPa": 57.8}, "structure": {"cell": {"a": 5.983, "b": 3.485, "c": 12.71, "beta": 90.47}, "sites": [["Ag", "1a", 0, 0, 0], ["Ag", "1h", 0.5, 0.5, 0.5], ["Cr", "2m", 0.013, 0, 0.7478], ["Ti", "2n", 0.4803, 0.5, 0.7528], ["S", "2m", 0.3282, 0, 0.3531], ["S", "2m", 0.3395, 0, 0.8642], ["S", "2n", 0.1575, 0.5, 0.1484], ["S", "2n", 0.1666, 0.5, 0.6387]], "relaxed_in": "r²SCAN", "starting_structure": "a calculated one from the Materials Project"}, "ground_state": {"method": "r²SCAN", "program": "dft", "energy_above_hull_meV_per_atom": 14, "band_gap_eV": 0.46, "magnetic_order": "antiferromagnetic"}, "notes_on_the_results": {"notes": ["With 2% less and more volume (steps of 0.02 in ln V), and the shape and atoms relaxed, in the same magnetic order, the pressure changes by +1.22 and −1.09 GPa, which is a bulk modulus of 57.8 GPa. Each 1% of volume changes a by 0.25%, b by 0.20% and c by 0.55%, and the angles too.", "The r²SCAN gap changes by −40 meV when squeezed and by +40 meV when stretched, so dE/d ln V is 2.00 eV and dE/dP is −34.6 meV per GPa.", "The least direct gap changes by −44 meV when squeezed and by +38 meV when stretched, so its dE/d ln V is 2.05 eV and its dE/dP is −35.5 meV per GPa.", "The integral of the spin density's size, which is 0.49 μB per atom, changes by −0.41% when squeezed and by +0.39% when stretched, so d ln m/d ln V is 0.20.", "The remaining notes are on the crystal's structure and ground state.", "Another structure of this formula, one from the Materials Project in space group I2_12_12_1, lies 10 meV per atom below the crystal.", "Without a U, the gap in r²SCAN of a compound with moments on an open d shell can be several times too narrow."]}, "run_times": {"this_property": ["r²SCAN relaxation in a fixed cell, 7 runs (28 atoms, 84 k-points, spin-polarised): from 54 s (4 steps) to 4.4 min (5 steps) on 16 vCPUs, summing to 22 min.", "r²SCAN single point with band energies, 3 runs (28 atoms, 84 k-points, spin-polarised): from 56 s (bands at 24 k-points) to 79 s (bands at 52 k-points) on 16 vCPUs (Intel Xeon), summing to 3.5 min.", "Together these used 6.8 vCPU-hours."]}}